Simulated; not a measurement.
{"formula": "Na6Au2O", "space_group": "Fm-3m", "property": "optical response and colour of a metal", "method": {"name": "r²SCAN", "program": "dft", "known_error": "In our tests on 21 metals, its reflectance near 633 nm missed the measured one by 4 percentage points in the median, but by 19 to 28 in copper, TiN and AuAl₂, and in an earlier test by 38 in VN."}, "notes": ["The spectrum is that of independent particles, without local fields or spin–orbit coupling. The free electrons' damping isn't calculated, but taken as 0.1 eV. The transitions between bands are smeared by 0.1 eV, and their lifetimes, which would smooth peaks and dips, are left out.", "A reflectance is a flat surface's at normal incidence, and the colour is that of its mirror reflection in daylight. They and ε are means over polarisations. The film is free-standing and has that mean ε, and the sunlight is AM1.5G. The sphere is far smaller than the wavelength, and a value for a range is a mean over photon energy. The dip is the lowest clear local minimum from 390 to 750 nm, and its place is only rough.", "r²SCAN puts the filled d bands of Au too high, so any transitions from them begin too low, in a true metal by some tenths of an eV.", "The lowest plasmon is taken as the first energy at which ε₁ rises through zero with an ε₂ under 2, or under 5 if that zero is sharp. The strongest peak of energy loss can lie far higher."], "structure": {"cell": {"a": 9.295}, "sites": [["Na", "24e", 0.2376, 0, 0], ["Au", "8c", 0.25, 0.25, 0.25], ["O", "4a", 0, 0, 0]], "relaxed_in": "r²SCAN", "starting_structure": "a calculated one from the Alexandria database"}, "values": {"unscreened_plasma_energy_of_free_electrons_eV": 2.95, "lowest_plasmon_eV": 2.08, "interband_onset_eV": 0.44, "width_of_clear_window_above_plasmon_eV": 0.0, "reflectance_percent": {"450 nm": 21, "550 nm": 14, "633 nm": 41, "650 nm": 46}, "permittivity_at_633_nm": {"ε1": -1.6, "ε2": 2.5}, "dip_in_reflectance": {"wavelength_nm": 570, "reflectance_percent": 13}, "interband_ε2": {"0.5 eV": 2.4, "0.75 eV": 21, "1 eV": 27, "1.25 eV": 9.7, "1.5 eV": 5.8, "2 eV": 2.1, "3 eV": 5.3, "5 eV": 2.4}, "plasmonic_quality_−ε1/ε2_at_633_nm": 0.63, "colour_CIELAB": {"L*": 50, "a*": 23, "b*": -5, "C*": 24}, "sunlight_absorbed_by_an_opaque_piece_percent": 56, "daylight_through_a_10_nm_film_percent": 75, "absorption_of_a_small_sphere_in_water_um2_per_um3": {"400 to 700 nm": 28, "700 to 1350 nm": 17}, "mean_interband_ε2_from_800_to_2500_nm": 15}, "ground_state": {"method": "r²SCAN", "program": "dft", "energy_above_hull_meV_per_atom": 64, "magnetic_order": "none"}, "notes_on_the_results": {"notes": ["The mean ε₁ first rises through zero at 0.57 eV, but with an ε₂ of 9.5 that is too damped to count as a plasmon. The lowest zero that is sharp, or has little loss, is the plasmon at 2.08 eV.", "Up to 8 eV, the mean ε₂ of the transitions between bands has local peaks of 32 at 0.9 eV, 8.2 at 3.4 eV and 1.4 at 7.4 eV. It first reaches 1 at 0.44 eV. It is over 1 at the plasmon, so no clear window, in which it would stay under 1, opens there.", "Between 0.5 and 5 eV, a small sphere of it in water absorbs with its most prominent peak at 4.68 eV, where its cross-section for each volume is 96 μm² per μm³ and ε is −0.94 + 2.9i. The sphere's plasmon needs ε₁ near −3.5 and a small ε₂.", "The remaining notes are on the crystal's structure and ground state.", "Spin–orbit coupling takes the ground state's density of states at the Fermi level from 0.24 to 0.29 per eV per atom."]}, "run_times": {"this_property": ["r²SCAN single point with independent-particle optics (9 atoms, 7×7×7 k-mesh, 107 bands, k·p interpolation between the k-points): 44 s on 4 vCPUs (Intel Xeon)."]}}